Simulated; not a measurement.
{"formula": "Al2O3", "space_group": "Pbcn", "property": "point defect", "of": {"defect": "O vacancy", "site": ["O", "4c", 0, 0.9501, 0.25]}, "method": {"name": "DD-RSH-CAM supercell at one k-point, with the atoms held where r²SCAN left them after a search in PBEsol, and corrected for its size", "program": "VASP 6.6.1, with our DFT code for the band gap and the permittivities, and pydefect 0.10.1 for the correction", "known_error": "Seven anion vacancies' levels were 0.2 eV from measured ones on average."}, "notes": ["The remaining notes are on the crystal's structure and ground state.", "The gap in r²SCAN is typically 20 to 30% too narrow, by our tests."], "caution": "Some of these results are doubtful; see the notes after them.", "structure": {"cell": {"a": 7.018, "b": 4.798, "c": 4.939}, "sites": [["Al", "8d", 0.1093, 0.2479, 0.031], ["O", "4c", 0, 0.9501, 0.25], ["O", "8d", 0.1541, 0.393, 0.3981]], "relaxed_in": "r²SCAN", "starting_structure": "a calculated one from the Materials Project"}, "values": {"host_band_gap_eV": 9.33, "stable_charges": [2, 1, 0], "further_charges_may_be_stable": true, "transition_levels": [{"charges": "+2/+1", "above_valence_band_eV": 5.45, "below_conduction_band_eV": 3.87}, {"charges": "+1/0", "above_valence_band_eV": 5.62, "below_conduction_band_eV": 3.71}]}, "ground_state": {"method": "r²SCAN", "program": "our DFT code", "energy_above_hull_meV_per_atom": 101, "magnetic_order": "none"}, "notes_on_the_results": {"notes": ["Charges from +2 to 0 were calculated, in a supercell of 80 atoms whose images lie 9.6 Å apart. There, at one mean-value k-point, away from Γ, VASP relaxed seven defect structures with PBEsol, and then, with r²SCAN, the best at each charge that the defect held. A relaxation stops, often at its first step in the second functional, once it is predicted to gain under 4 meV more in the first or 8 meV in the second, and that gain is counted. One that runs out of steps may have up to 50 meV left. The size correction (after Kumagai and Oba) uses a static permittivity of 9.9 to 13.8 by axis. Of two sites it is on the one that is lowest at a charge of +2, by 0.59 eV in PBEsol. Its other charges were started only there, and on another site its levels may differ.", "VASP then ran DD-RSH-CAM on three of the defect's structures and on the perfect cell, with the atoms held. Those are the states that were stable in r²SCAN or might become so, and the hybrid hasn't tested any other charge. The valence-band top is the perfect cell's highest level, moved by r²SCAN's step from its k-point to the true top, and the gap of 9.3 eV is DD-RSH-CAM's by our DFT code. DD-RSH-CAM's share of exact exchange falls from 100% at short range to 31% at long range, which is the inverse of the crystal's electronic permittivity, and is half way between at 0.3 Å.", "As the Fermi level rises through the gap, the defect's charge goes from +2 to +1, then 0. (+2/+1) lies 5.45 eV above the valence-band top and 3.87 eV below the conduction-band bottom. (+1/0) lies 5.62 eV above the valence-band top and 3.71 eV below the conduction-band bottom. No negative state was found to be stable in the gap.", "Counting from the valence-band top, the study from r²SCAN's energies, in HSE06's gap of 7.5 eV, has (+2/+1) at 4.13 eV; (+1/0) at 4.41 eV. That puts (+2/+1) 3.36 eV and (+1/0) 3.08 eV below HSE06's conduction-band bottom.", "At a charge of +2, its 4 nearest Al (at first 1.85 to 1.95 Å away) move about 0.2 Å outwards. At a charge of +1, with one unpaired electron, its 4 nearest Al (at first 1.85 to 1.95 Å away) move about 0.1 Å outwards. At a charge of 0, its 4 nearest Al (at first 1.85 to 1.95 Å away) move about 0.05 Å inwards.", "No run was made at a negative charge, since the search stops where PBEsol shows no level of the defect's own for more electrons, so such a state isn't ruled out.", "The charge +1 is stable by only 0.08 eV, which is within this method's error, so it may not be stable at all. In our tests on nine oxides of Zn, Cd or main-group metals, DD-RSH-CAM's gap was always wider than the measured one, by 0.7 eV on average. So this gap may be too wide, and levels may lie nearer one edge or both than is given.", "The remaining notes are on the crystal's structure and ground state.", "The crystal lies 101 meV per atom above another structure of this formula, a measured one (COD 2300448) in space group R-3c."]}, "run_times": {"this_property": ["Our DFT code, r²SCAN DFPT permittivity and Born charges with their ground state (20 atoms, 72 k-points, further k-points of its own for the field's response): 12 s on 4 vCPUs (AMD EPYC 9R45).", "Our DFT code, RPA@r²SCAN dielectric matrix at one q-point with its ground state (20 atoms, 4 k-points, 694 empty bands, 150 eV screening cutoff): 6 s on 16 vCPUs (AMD EPYC).", "Our DFT code, DD-RSH-CAM single point (20 atoms, 32 k-points): 11 s on 16 vCPUs (AMD EPYC).", "Our DFT code, r²SCAN single point (20 atoms, 72 k-points): 9 s on 4 vCPUs (Intel Xeon Platinum 8375C).", "Our DFT code, HSE06 single point (20 atoms, 32 k-points): 9 s on 16 vCPUs (AMD EPYC).", "Our DFT code, r²SCAN single point with band energies (20 atoms, 96 k-points, bands at 4 k-points): 6 s on 16 vCPUs (AMD EPYC).", "Our DFT code, r²SCAN DFPT Γ-point phonons, permittivity and Born charges with their ground state (20 atoms, 72 k-points, further k-points of its own for the field's response): 20 s on 16 vCPUs (AMD EPYC).", "pydefect, finite-size charge corrections, 9 runs: 2 to 3 s each on 4 vCPUs (AMD EPYC), summing to 25 s.", "Its runs, timed or not, include those on the perfect crystal, and the semilocal search for the defect's structures."]}}